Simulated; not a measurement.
{"material": "amorphous Ge₀.₇Hf₀.₃O₂ on 4H-SiC", "family": "amorphous insulators on GaN and silicon carbide", "design": {"channel": "4H-SiC", "host": "Ge", "guest": "Hf", "share": 0.3, "nitrogen": 0}, "what": "one periodic stack of amorphous Ge₀.₇Hf₀.₃O₂ and 4H-SiC(0001), with two interfaces", "formula": "Hf10C120Ge24H24O80Si120", "method": "Quenched from the melt with the learned potential PET-MAD, and partly relaxed in r²SCAN with the channel's inner planes held. The barriers use this stack's line-up, HSE06 edges for the channel, and dielectric-dependent PBE0 edges for the vibrating glass. The channel is two mirrored halves, whose backs are capped with hydrogen and face each other across a gap.", "check_against_measurements": {"summary": "Barriers for holes were compared with 18 photoemission values from three groups, mostly of simple oxides on GaN. A change of insulator within one group's values was 0.63 eV off, against 1.03 eV for predicting no change, but among the metal oxides alone it was hardly better than predicting no change. Barriers for electrons failed the same check (1.6 eV off, no better than no change), and oxynitrides, the interface's own dipole and the other properties are unchecked.", "properties": {"barrier for holes": {"bar": "missed, with an error in a change of 0.63 eV, where 0.5 was allowed and predicting no change gives 1.03", "least_change_taken_as_resolved": "0.65 eV"}}, "failed": {"barrier for electrons": "an error in a change of 1.63 eV, against a bar of 0.50 and 1.60 for predicting no change"}}, "known_limit": "Against 12 measured cases on GaN and SiC, ten of this method's conduction edges were within about 0.8 eV, as often high as low. MgO's was about 3 eV too low, and that of an oxide of Al and Ti 1.5 eV too high. So a change in the barrier for electrons between insulators was no better than predicting none.", "caveats": ["By our own rule, a cell is partly crystallised if its cations' strongest Bragg peak is over half a perfect crystal's. Glassy ones have 0.15 to 0.4 of it, and some lie between.", "The hybrid's gaps of these glasses can miss those of real films by about 2 eV either way. Silica's is 9.9 eV against a measured 8.9 (Afanas'ev and Stesmans, 2000), and MgO's barriers on GaN are 2.3 eV for holes and 0.1 for electrons, against a measured 1.2 and 2.8 (Supardan and colleagues, 2019)."], "quench_ps": 13.8, "partly_crystallised": false, "strongest_bragg_peak_of_the_cations": 0.227, "barriers_ev": {"electrons": 0.79, "holes": 2.657}, "r2scan_gap_at_one_k_point_ev": 1.995, "largest_force_left_ev_angstrom": 0.033, "structure_from_learned_potential": {"lattice_angstrom": [[9.228, 5.328, 0.0], [-9.228, 5.328, 0.0], [0.0, 0.0, 45.38]], "sites_fractional": [["Si", 0.9996, 0.4979, 0.6016], ["Si", 0.1669, 0.8358, 0.602], ["Si", 0.0034, 0.0056, 0.6035], ["Si", 0.1666, 0.3342, 0.6027], ["Si", 0.3354, 0.6676, 0.603], ["Si", 0.3332, 0.1705, 0.6035], ["Si", 0.5017, 0.4994, 0.6045], ["Si", 0.6709, 0.8361, 0.6056], ["Si", 0.4942, 0.9964, 0.6036], ["Si", 0.6624, 0.3329, 0.6037], ["Si", 0.841, 0.6673, 0.6033], ["Si", 0.8294, 0.1709, 0.6042], ["C", 0.168, 0.668, 0.5894], ["C", 0.3319, 0.0023, 0.5897], ["C", 0.1683, 0.1695, 0.5892], ["C", 0.3355, 0.5018, 0.5904], ["C", 0.5026, 0.8333, 0.5904], ["C", 0.4992, 0.3347, 0.5892], ["C", 0.6702, 0.6682, 0.5918], ["C", 0.8335, 0.0036, 0.5912], ["C", 0.6616, 0.1652, 0.5904], ["C", 0.8321, 0.4973, 0.5893], ["C", 0.0018, 0.8373, 0.5895], ["C", 0.9987, 0.3319, 0.5894], ["Si", 0.1671, 0.6669, 0.5479], ["Si", 0.3331, 0.0007, 0.5481], ["Si", 0.1671, 0.1671, 0.5481], ["Si", 0.334, 0.5004, 0.5484], ["Si", 0.5008, 0.8333, 0.5486], ["Si", 0.4998, 0.3336, 0.5481], ["Si", 0.6671, 0.6669, 0.5491], ["Si", 0.833, 0.0006, 0.5489], ["Si", 0.6656, 0.1663, 0.5486], ["Si", 0.8326, 0.4992, 0.5481], ["Si", 0.0003, 0.8342, 0.5481], ["Si", 0.9994, 0.3325, 0.548], ["C", 0.1667, 0.5, 0.5346], ["C", 0.3333, 0.8333, 0.5346], ["C", 0.1667, 1.0, 0.5346], ["C", 0.3333, 0.3333, 0.5346], ["C", 0.5, 0.6667, 0.5346], ["C", 0.5, 0.1667, 0.5346], ["C", 0.6667, 0.5, 0.5346], ["C", 0.8333, 0.8333, 0.5346], ["C", 0.6667, 1.0, 0.5346], ["C", 0.8333, 0.3333, 0.5346], ["C", 0.0, 0.6667, 0.5346], ["C", 0.0, 0.1667, 0.5346], ["Si", 0.1667, 0.5, 0.4929], ["Si", 0.3333, 0.8333, 0.4929], ["Si", 0.1667, 1.0, 0.4929], ["Si", 0.3333, 0.3333, 0.4929], ["Si", 0.5, 0.6667, 0.4929], ["Si", 0.5, 0.1667, 0.4929], ["Si", 0.6667, 0.5, 0.4929], ["Si", 0.8333, 0.8333, 0.4929], ["Si", 0.6667, 1.0, 0.4929], ["Si", 0.8333, 0.3333, 0.4929], ["Si", 0.0, 0.6667, 0.4929], ["Si", 0.0, 0.1667, 0.4929], ["C", 0.1667, 0.6667, 0.479], ["C", 0.3333, 0.0, 0.479], ["C", 0.1667, 0.1667, 0.479], ["C", 0.3333, 0.5, 0.479], ["C", 0.5, 0.8333, 0.479], ["C", 0.5, 0.3333, 0.479], ["C", 0.6667, 0.6667, 0.479], ["C", 0.8333, 0.0, 0.479], ["C", 0.6667, 0.1667, 0.479], ["C", 0.8333, 0.5, 0.479], ["C", 0.0, 0.8333, 0.479], ["C", 0.0, 0.3333, 0.479], ["Si", 0.1667, 0.6667, 0.4374], ["Si", 0.3333, 0.0, 0.4374], ["Si", 0.1667, 0.1667, 0.4374], ["Si", 0.3333, 0.5, 0.4374], ["Si", 0.5, 0.8333, 0.4374], ["Si", 0.5, 0.3333, 0.4374], ["Si", 0.6667, 0.6667, 0.4374], ["Si", 0.8333, 0.0, 0.4374], ["Si", 0.6667, 0.1667, 0.4374], ["Si", 0.8333, 0.5, 0.4374], ["Si", 0.0, 0.8333, 0.4374], ["Si", 0.0, 0.3333, 0.4374], ["C", 1.0, 0.5, 0.4237], ["C", 0.1667, 0.8333, 0.4237], ["C", 0.0, 0.0, 0.4237], ["C", 0.1667, 0.3333, 0.4237], ["C", 0.3333, 0.6667, 0.4237], ["C", 0.3333, 0.1667, 0.4237], ["C", 0.5, 0.5, 0.4237], ["C", 0.6667, 0.8333, 0.4237], ["C", 0.5, 1.0, 0.4237], ["C", 0.6667, 0.3333, 0.4237], ["C", 0.8333, 0.6667, 0.4237], ["C", 0.8333, 0.1667, 0.4237], ["Si", 1.0, 0.5, 0.3819], ["Si", 0.1667, 0.8333, 0.3819], ["Si", 0.0, 0.0, 0.3819], ["Si", 0.1667, 0.3333, 0.3819], ["Si", 0.3333, 0.6667, 0.3819], ["Si", 0.3333, 0.1667, 0.3819], ["Si", 0.5, 0.5, 0.3819], ["Si", 0.6667, 0.8333, 0.3819], ["Si", 0.5, 1.0, 0.3819], ["Si", 0.6667, 0.3333, 0.3819], ["Si", 0.8333, 0.6667, 0.3819], ["Si", 0.8333, 0.1667, 0.3819], ["C", 0.1667, 0.6667, 0.368], ["C", 0.3333, 0.0, 0.368], ["C", 0.1667, 0.1667, 0.368], ["C", 0.3333, 0.5, 0.368], ["C", 0.5, 0.8333, 0.368], ["C", 0.5, 0.3333, 0.368], ["C", 0.6667, 0.6667, 0.368], ["C", 0.8333, 0.0, 0.368], ["C", 0.6667, 0.1667, 0.368], ["C", 0.8333, 0.5, 0.368], ["C", 0.0, 0.8333, 0.368], ["C", 0.0, 0.3333, 0.368], ["H", 0.1667, 0.6667, 0.3445], ["H", 0.3333, 0.0, 0.3445], ["H", 0.1667, 0.1667, 0.3445], ["H", 0.3333, 0.5, 0.3445], ["H", 0.5, 0.8333, 0.3445], ["H", 0.5, 0.3333, 0.3445], ["H", 0.6667, 0.6667, 0.3445], ["H", 0.8333, 0.0, 0.3445], ["H", 0.6667, 0.1667, 0.3445], ["H", 0.8333, 0.5, 0.3445], ["H", 0.0, 0.8333, 0.3445], ["H", 0.0, 0.3333, 0.3445], ["Si", 0.9953, 0.4972, 0.9999], ["Si", 0.163, 0.8352, 0.9992], ["Si", 0.9983, 0.0014, 0.0003], ["Si", 0.1658, 0.3361, 0.0001], ["Si", 0.3334, 0.6682, 0.9997], ["Si", 0.3258, 0.1616, 0.9987], ["Si", 0.4977, 0.5018, 0.9995], ["Si", 0.6644, 0.8342, 0.9998], ["Si", 0.4982, 0.0033, 0.0007], ["Si", 0.6638, 0.3318, 0.0003], ["Si", 0.8305, 0.6669, 0.0012], ["Si", 0.8337, 0.169, 0.9985], ["C", 0.1638, 0.6668, 0.012], ["C", 0.3291, 0.9994, 0.0142], ["C", 0.1652, 0.1676, 0.0137], ["C", 0.3328, 0.5017, 0.0142], ["C", 0.4986, 0.8355, 0.014], ["C", 0.4952, 0.3311, 0.012], ["C", 0.6645, 0.6671, 0.0142], ["C", 0.8314, 0.0011, 0.0129], ["C", 0.6675, 0.1686, 0.0138], ["C", 0.8302, 0.499, 0.0143], ["C", 0.9973, 0.8338, 0.0141], ["C", 0.9984, 0.3343, 0.0141], ["Si", 0.1663, 0.6667, 0.0548], ["Si", 0.3323, 0.9999, 0.0554], ["Si", 0.1667, 0.1668, 0.0553], ["Si", 0.3334, 0.5004, 0.0554], ["Si", 0.4998, 0.8336, 0.0554], ["Si", 0.4987, 0.3326, 0.0548], ["Si", 0.6661, 0.6668, 0.0555], ["Si", 0.8329, 0.0003, 0.055], ["Si", 0.6674, 0.1672, 0.0553], ["Si", 0.8328, 0.4994, 0.0557], ["Si", 0.9997, 0.8336, 0.0555], ["Si", 0.9995, 0.3335, 0.0554], ["C", 0.1667, 0.5, 0.0692], ["C", 0.3333, 0.8333, 0.0692], ["C", 0.1667, 1.0, 0.0692], ["C", 0.3333, 0.3333, 0.0692], ["C", 0.5, 0.6667, 0.0692], ["C", 0.5, 0.1667, 0.0692], ["C", 0.6667, 0.5, 0.0692], ["C", 0.8333, 0.8333, 0.0692], ["C", 0.6667, 1.0, 0.0692], ["C", 0.8333, 0.3333, 0.0692], ["C", 0.0, 0.6667, 0.0692], ["C", 0.0, 0.1667, 0.0692], ["Si", 0.1667, 0.5, 0.111], ["Si", 0.3333, 0.8333, 0.111], ["Si", 0.1667, 1.0, 0.111], ["Si", 0.3333, 0.3333, 0.111], ["Si", 0.5, 0.6667, 0.111], ["Si", 0.5, 0.1667, 0.111], ["Si", 0.6667, 0.5, 0.111], ["Si", 0.8333, 0.8333, 0.111], ["Si", 0.6667, 1.0, 0.111], ["Si", 0.8333, 0.3333, 0.111], ["Si", 0.0, 0.6667, 0.111], ["Si", 0.0, 0.1667, 0.111], ["C", 0.1667, 0.6667, 0.1249], ["C", 0.3333, 0.0, 0.1249], ["C", 0.1667, 0.1667, 0.1249], ["C", 0.3333, 0.5, 0.1249], ["C", 0.5, 0.8333, 0.1249], ["C", 0.5, 0.3333, 0.1249], ["C", 0.6667, 0.6667, 0.1249], ["C", 0.8333, 0.0, 0.1249], ["C", 0.6667, 0.1667, 0.1249], ["C", 0.8333, 0.5, 0.1249], ["C", 0.0, 0.8333, 0.1249], ["C", 0.0, 0.3333, 0.1249], ["Si", 0.1667, 0.6667, 0.1665], ["Si", 0.3333, 0.0, 0.1665], ["Si", 0.1667, 0.1667, 0.1665], ["Si", 0.3333, 0.5, 0.1665], ["Si", 0.5, 0.8333, 0.1665], ["Si", 0.5, 0.3333, 0.1665], ["Si", 0.6667, 0.6667, 0.1665], ["Si", 0.8333, 0.0, 0.1665], ["Si", 0.6667, 0.1667, 0.1665], ["Si", 0.8333, 0.5, 0.1665], ["Si", 0.0, 0.8333, 0.1665], ["Si", 0.0, 0.3333, 0.1665], ["C", 1.0, 0.5, 0.1802], ["C", 0.1667, 0.8333, 0.1802], ["C", 0.0, 0.0, 0.1802], ["C", 0.1667, 0.3333, 0.1802], ["C", 0.3333, 0.6667, 0.1802], ["C", 0.3333, 0.1667, 0.1802], ["C", 0.5, 0.5, 0.1802], ["C", 0.6667, 0.8333, 0.1802], ["C", 0.5, 1.0, 0.1802], ["C", 0.6667, 0.3333, 0.1802], ["C", 0.8333, 0.6667, 0.1802], ["C", 0.8333, 0.1667, 0.1802], ["Si", 1.0, 0.5, 0.2219], ["Si", 0.1667, 0.8333, 0.2219], ["Si", 0.0, 0.0, 0.2219], ["Si", 0.1667, 0.3333, 0.2219], ["Si", 0.3333, 0.6667, 0.2219], ["Si", 0.3333, 0.1667, 0.2219], ["Si", 0.5, 0.5, 0.2219], ["Si", 0.6667, 0.8333, 0.2219], ["Si", 0.5, 1.0, 0.2219], ["Si", 0.6667, 0.3333, 0.2219], ["Si", 0.8333, 0.6667, 0.2219], ["Si", 0.8333, 0.1667, 0.2219], ["C", 0.1667, 0.6667, 0.2358], ["C", 0.3333, 0.0, 0.2358], ["C", 0.1667, 0.1667, 0.2358], ["C", 0.3333, 0.5, 0.2358], ["C", 0.5, 0.8333, 0.2358], ["C", 0.5, 0.3333, 0.2358], ["C", 0.6667, 0.6667, 0.2358], ["C", 0.8333, 0.0, 0.2358], ["C", 0.6667, 0.1667, 0.2358], ["C", 0.8333, 0.5, 0.2358], ["C", 0.0, 0.8333, 0.2358], ["C", 0.0, 0.3333, 0.2358], ["H", 0.1667, 0.6667, 0.2594], ["H", 0.3333, 0.0, 0.2594], ["H", 0.1667, 0.1667, 0.2594], ["H", 0.3333, 0.5, 0.2594], ["H", 0.5, 0.8333, 0.2594], ["H", 0.5, 0.3333, 0.2594], ["H", 0.6667, 0.6667, 0.2594], ["H", 0.8333, 0.0, 0.2594], ["H", 0.6667, 0.1667, 0.2594], ["H", 0.8333, 0.5, 0.2594], ["H", 0.0, 0.8333, 0.2594], ["H", 0.0, 0.3333, 0.2594], ["O", 0.9712, 0.4853, 0.9629], ["Ge", 0.1047, 0.9647, 0.7367], ["Ge", 0.6167, 0.9747, 0.7705], ["O", 0.1608, 0.341, 0.9648], ["Hf", 0.4738, 0.0401, 0.8341], ["O", 0.6716, 0.1418, 0.8576], ["Ge", 0.6852, 0.0654, 0.8917], ["O", 0.8826, 0.5619, 0.6887], ["O", 0.8145, 0.1882, 0.6398], ["O", 0.3404, 0.2975, 0.8777], ["O", 0.7187, 0.9191, 0.8887], ["O", 0.7367, 0.2643, 0.7002], ["O", 0.9732, 0.7489, 0.8605], ["Ge", 0.8379, 0.2212, 0.6776], ["O", 0.7055, 0.6114, 0.726], ["O", 0.5814, 0.2775, 0.9042], ["O", 0.4993, 0.4853, 0.6408], ["O", 0.7925, 0.4319, 0.8533], ["Ge", 0.1562, 0.2124, 0.8784], ["O", 0.5249, 0.0002, 0.91], ["O", 0.6036, 0.5096, 0.8696], ["Hf", 0.8947, 0.2668, 0.8484], ["O", 0.2779, 0.0794, 0.749], ["Ge", 0.4992, 0.6708, 0.9478], ["O", 0.2515, 0.9465, 0.8259], ["O", 0.1627, 0.6697, 0.6783], ["O", 0.8738, 0.8212, 0.6849], ["O", 0.8741, 0.6695, 0.6381], ["O", 0.6293, 0.8259, 0.7058], ["Hf", 0.4646, 0.1206, 0.9321], ["O", 0.4135, 0.899, 0.6928], ["O", 0.9943, 0.8569, 0.9142], ["Ge", 0.9486, 0.5948, 0.8406], ["O", 0.9427, 0.9351, 0.7536], ["O", 0.2077, 0.753, 0.8885], ["O", 0.8689, 0.0706, 0.8407], ["O", 0.1675, 0.8248, 0.6392], ["O", 0.7316, 0.118, 0.7473], ["O", 0.1381, 0.0721, 0.7038], ["Ge", 0.6446, 0.5111, 0.7587], ["O", 0.338, 0.185, 0.64], ["O", 0.1882, 0.2905, 0.7484], ["Ge", 0.6974, 0.4321, 0.8857], ["O", 0.4952, 0.6686, 0.9109], ["O", 0.9746, 0.6046, 0.8024], ["O", 0.1868, 0.1824, 0.8064], ["O", 0.8852, 0.3078, 0.8063], ["O", 0.8469, 0.1796, 0.9629], ["O", 0.0229, 0.3296, 0.6854], ["Ge", 0.4965, 0.3309, 0.658], ["O", 0.8624, 0.0662, 0.6842], ["Hf", 0.0881, 0.1659, 0.6721], ["Hf", 0.219, 0.4981, 0.6741], ["Ge", 0.7492, 0.8753, 0.6773], ["O", 0.5003, 0.5168, 0.9634], ["Hf", 0.0113, 0.2874, 0.9336], ["O", 0.176, 0.4963, 0.7887], ["O", 0.4273, 0.4589, 0.8187], ["O", 0.0041, 0.4966, 0.6378], ["O", 0.6812, 0.7546, 0.8419], ["O", 0.8289, 0.6541, 0.9649], ["O", 0.6737, 0.8391, 0.642], ["O", 0.7467, 0.6457, 0.7847], ["Ge", 0.9987, 0.6358, 0.6585], ["O", 0.4637, 0.8391, 0.7516], ["O", 0.3469, 0.6708, 0.9637], ["O", 0.4863, 0.2355, 0.836], ["Ge", 0.1245, 0.9731, 0.943], ["Ge", 0.4557, 0.7904, 0.7153], ["O", 0.4696, 0.8707, 0.8529], ["Hf", 0.3301, 0.2679, 0.7257], ["Ge", 0.8244, 0.503, 0.949], ["Ge", 0.3226, 0.8263, 0.6596], ["O", 0.2581, 0.0094, 0.9121], ["O", 0.3103, 0.1404, 0.9618], ["Ge", 0.144, 0.0222, 0.8226], ["O", 0.2699, 0.3438, 0.6879], ["O", 0.6456, 0.3319, 0.6397], ["Ge", 0.8734, 0.6937, 0.7096], ["O", 0.0047, 0.0044, 0.9641], ["O", 0.6532, 0.822, 0.9638], ["O", 0.0815, 0.1644, 0.9131], ["O", 0.4932, 0.3088, 0.695], ["O", 0.0455, 0.7841, 0.7264], ["O", 0.0953, 0.305, 0.8578], ["O", 0.5479, 0.0432, 0.7955], ["Hf", 0.27, 0.3769, 0.7875], ["O", 0.6504, 0.3485, 0.7549], ["O", 0.5004, 0.0262, 0.9658], ["Hf", 0.8553, 0.9045, 0.8589], ["Ge", 0.833, 0.8375, 0.7838], ["O", 0.0175, 0.0244, 0.6389], ["Ge", 0.1148, 0.8465, 0.8897], ["Hf", 0.5225, 0.7334, 0.8686], ["O", 0.8369, 0.532, 0.9113], ["Ge", 0.0002, 0.4627, 0.7866], ["O", 0.8524, 0.2235, 0.8989], ["O", 0.3223, 0.5759, 0.8627], ["O", 0.1146, 0.4712, 0.9115], ["O", 0.3337, 0.6704, 0.6403], ["O", 0.1551, 0.8454, 0.9632], ["O", 0.9554, 0.8917, 0.8141], ["Ge", 0.1833, 0.5769, 0.8809], ["O", 0.9404, 0.4322, 0.7492], ["O", 0.1004, 0.03, 0.862], ["O", 0.165, 0.3383, 0.6385], ["O", 0.4556, 0.4333, 0.7577], ["Ge", 0.4592, 0.3745, 0.8476], ["O", 0.7015, 0.8861, 0.7853], ["O", 0.6685, 0.3417, 0.9629], ["Ge", 0.7661, 0.2928, 0.7397], ["O", 0.0521, 0.5163, 0.852], ["O", 0.4661, 0.973, 0.639], ["O", 0.347, 0.61, 0.7064]]}, "structure_after_r2scan": {"lattice_angstrom": [[9.228, 5.328, 0.0], [-9.228, 5.328, 0.0], [0.0, 0.0, 45.38]], "sites_fractional": [["Si", 0.0003, 0.4958, 0.6017], ["Si", 0.1674, 0.8337, 0.6025], ["Si", 0.0038, 0.003, 0.6036], ["Si", 0.1677, 0.3326, 0.6027], ["Si", 0.3367, 0.6659, 0.603], ["Si", 0.3334, 0.1686, 0.6038], ["Si", 0.5024, 0.4982, 0.6047], ["Si", 0.6722, 0.8344, 0.6056], ["Si", 0.4952, 0.9949, 0.604], ["Si", 0.6637, 0.3316, 0.6037], ["Si", 0.8418, 0.6653, 0.6038], ["Si", 0.8307, 0.1691, 0.6045], ["C", 0.1688, 0.6665, 0.5896], ["C", 0.3326, 0.0008, 0.5901], ["C", 0.1686, 0.1676, 0.5893], ["C", 0.3362, 0.5002, 0.5904], ["C", 0.5038, 0.8323, 0.5906], ["C", 0.4997, 0.3331, 0.5894], ["C", 0.671, 0.6666, 0.592], ["C", 0.8345, 0.0022, 0.5913], ["C", 0.6628, 0.1638, 0.5907], ["C", 0.8329, 0.4959, 0.5894], ["C", 0.0023, 0.8352, 0.5897], ["C", 0.9997, 0.3303, 0.5895], ["Si", 0.1672, 0.6667, 0.548], ["Si", 0.333, 0.0005, 0.5483], ["Si", 0.1672, 0.1668, 0.5481], ["Si", 0.3342, 0.5001, 0.5484], ["Si", 0.5012, 0.8332, 0.5487], ["Si", 0.4997, 0.3333, 0.5483], ["Si", 0.6674, 0.6666, 0.5492], ["Si", 0.8332, 0.0005, 0.549], ["Si", 0.6656, 0.1659, 0.5487], ["Si", 0.8326, 0.4989, 0.5482], ["Si", 0.0005, 0.8339, 0.5482], ["Si", 0.9994, 0.3321, 0.5481], ["C", 0.1667, 0.5, 0.5346], ["C", 0.3333, 0.8333, 0.5346], ["C", 0.1667, 1.0, 0.5346], ["C", 0.3333, 0.3333, 0.5346], ["C", 0.5, 0.6667, 0.5346], ["C", 0.5, 0.1667, 0.5346], ["C", 0.6667, 0.5, 0.5346], ["C", 0.8333, 0.8333, 0.5346], ["C", 0.6667, 1.0, 0.5346], ["C", 0.8333, 0.3333, 0.5346], ["C", 0.0, 0.6667, 0.5346], ["C", 0.0, 0.1667, 0.5346], ["Si", 0.1667, 0.5, 0.4929], ["Si", 0.3333, 0.8333, 0.4929], ["Si", 0.1667, 1.0, 0.4929], ["Si", 0.3333, 0.3333, 0.4929], ["Si", 0.5, 0.6667, 0.4929], ["Si", 0.5, 0.1667, 0.4929], ["Si", 0.6667, 0.5, 0.4929], ["Si", 0.8333, 0.8333, 0.4929], ["Si", 0.6667, 1.0, 0.4929], ["Si", 0.8333, 0.3333, 0.4929], ["Si", 0.0, 0.6667, 0.4929], ["Si", 0.0, 0.1667, 0.4929], ["C", 0.1667, 0.6667, 0.479], ["C", 0.3333, 0.0, 0.479], ["C", 0.1667, 0.1667, 0.479], ["C", 0.3333, 0.5, 0.479], ["C", 0.5, 0.8333, 0.479], ["C", 0.5, 0.3333, 0.479], ["C", 0.6667, 0.6667, 0.479], ["C", 0.8333, 0.0, 0.479], ["C", 0.6667, 0.1667, 0.479], ["C", 0.8333, 0.5, 0.479], ["C", 0.0, 0.8333, 0.479], ["C", 0.0, 0.3333, 0.479], ["Si", 0.1667, 0.6667, 0.4374], ["Si", 0.3333, 0.0, 0.4374], ["Si", 0.1667, 0.1667, 0.4374], ["Si", 0.3333, 0.5, 0.4374], ["Si", 0.5, 0.8333, 0.4374], ["Si", 0.5, 0.3333, 0.4374], ["Si", 0.6667, 0.6667, 0.4374], ["Si", 0.8333, 0.0, 0.4374], ["Si", 0.6667, 0.1667, 0.4374], ["Si", 0.8333, 0.5, 0.4374], ["Si", 0.0, 0.8333, 0.4374], ["Si", 0.0, 0.3333, 0.4374], ["C", 1.0, 0.5, 0.4237], ["C", 0.1667, 0.8333, 0.4237], ["C", 0.0, 0.0, 0.4237], ["C", 0.1667, 0.3333, 0.4237], ["C", 0.3333, 0.6667, 0.4237], ["C", 0.3333, 0.1667, 0.4237], ["C", 0.5, 0.5, 0.4237], ["C", 0.6667, 0.8333, 0.4237], ["C", 0.5, 1.0, 0.4237], ["C", 0.6667, 0.3333, 0.4237], ["C", 0.8333, 0.6667, 0.4237], ["C", 0.8333, 0.1667, 0.4237], ["Si", 1.0, 0.5, 0.3819], ["Si", 0.1667, 0.8333, 0.3819], ["Si", 0.0, 0.0, 0.3819], ["Si", 0.1667, 0.3333, 0.3819], ["Si", 0.3333, 0.6667, 0.3819], ["Si", 0.3333, 0.1667, 0.3819], ["Si", 0.5, 0.5, 0.3819], ["Si", 0.6667, 0.8333, 0.3819], ["Si", 0.5, 1.0, 0.3819], ["Si", 0.6667, 0.3333, 0.3819], ["Si", 0.8333, 0.6667, 0.3819], ["Si", 0.8333, 0.1667, 0.3819], ["C", 0.1667, 0.6667, 0.368], ["C", 0.3333, 0.0, 0.368], ["C", 0.1667, 0.1667, 0.368], ["C", 0.3333, 0.5, 0.368], ["C", 0.5, 0.8333, 0.368], ["C", 0.5, 0.3333, 0.368], ["C", 0.6667, 0.6667, 0.368], ["C", 0.8333, 0.0, 0.368], ["C", 0.6667, 0.1667, 0.368], ["C", 0.8333, 0.5, 0.368], ["C", 0.0, 0.8333, 0.368], ["C", 0.0, 0.3333, 0.368], ["H", 0.1667, 0.6667, 0.3445], ["H", 0.3333, 0.0, 0.3445], ["H", 0.1667, 0.1667, 0.3445], ["H", 0.3333, 0.5, 0.3445], ["H", 0.5, 0.8333, 0.3445], ["H", 0.5, 0.3333, 0.3445], ["H", 0.6667, 0.6667, 0.3445], ["H", 0.8333, 0.0, 0.3445], ["H", 0.6667, 0.1667, 0.3445], ["H", 0.8333, 0.5, 0.3445], ["H", 0.0, 0.8333, 0.3445], ["H", 0.0, 0.3333, 0.3445], ["Si", 0.9981, 0.4987, 0.0006], ["Si", 0.1627, 0.8353, 0.999], ["Si", 0.9982, 0.0007, 0.0003], ["Si", 0.1675, 0.3341, 0.0014], ["Si", 0.3333, 0.6674, 0.0001], ["Si", 0.3277, 0.1604, 0.998], ["Si", 0.498, 0.501, 0.9998], ["Si", 0.6641, 0.8328, 0.9999], ["Si", 0.4993, 0.0014, 0.0012], ["Si", 0.6653, 0.332, 0.0006], ["Si", 0.8302, 0.6657, 0.0012], ["Si", 0.8346, 0.1686, 0.9994], ["C", 0.1653, 0.6681, 0.0124], ["C", 0.3303, 0.9987, 0.0139], ["C", 0.1664, 0.1652, 0.0139], ["C", 0.3332, 0.5011, 0.0145], ["C", 0.4991, 0.8344, 0.0142], ["C", 0.4958, 0.3304, 0.0118], ["C", 0.6649, 0.6665, 0.0142], ["C", 0.8314, 0.9999, 0.0131], ["C", 0.6679, 0.168, 0.014], ["C", 0.8313, 0.499, 0.0146], ["C", 0.9969, 0.8334, 0.0139], ["C", 1.0, 0.3343, 0.0144], ["Si", 0.1667, 0.6672, 0.0549], ["Si", 0.3323, 0.9997, 0.0552], ["Si", 0.1671, 0.166, 0.0553], ["Si", 0.3335, 0.5004, 0.0556], ["Si", 0.4998, 0.8334, 0.0555], ["Si", 0.4985, 0.3322, 0.0547], ["Si", 0.6663, 0.6667, 0.0555], ["Si", 0.8328, 0.9998, 0.0551], ["Si", 0.6675, 0.1672, 0.0554], ["Si", 0.8328, 0.4994, 0.0558], ["Si", 0.9995, 0.8335, 0.0554], ["Si", 0.9997, 0.3335, 0.0555], ["C", 0.1667, 0.5, 0.0692], ["C", 0.3333, 0.8333, 0.0692], ["C", 0.1667, 1.0, 0.0692], ["C", 0.3333, 0.3333, 0.0692], ["C", 0.5, 0.6667, 0.0692], ["C", 0.5, 0.1667, 0.0692], ["C", 0.6667, 0.5, 0.0692], ["C", 0.8333, 0.8333, 0.0692], ["C", 0.6667, 1.0, 0.0692], ["C", 0.8333, 0.3333, 0.0692], ["C", 0.0, 0.6667, 0.0692], ["C", 0.0, 0.1667, 0.0692], ["Si", 0.1667, 0.5, 0.111], ["Si", 0.3333, 0.8333, 0.111], ["Si", 0.1667, 1.0, 0.111], ["Si", 0.3333, 0.3333, 0.111], ["Si", 0.5, 0.6667, 0.111], ["Si", 0.5, 0.1667, 0.111], ["Si", 0.6667, 0.5, 0.111], ["Si", 0.8333, 0.8333, 0.111], ["Si", 0.6667, 1.0, 0.111], ["Si", 0.8333, 0.3333, 0.111], ["Si", 0.0, 0.6667, 0.111], ["Si", 0.0, 0.1667, 0.111], ["C", 0.1667, 0.6667, 0.1249], ["C", 0.3333, 0.0, 0.1249], ["C", 0.1667, 0.1667, 0.1249], ["C", 0.3333, 0.5, 0.1249], ["C", 0.5, 0.8333, 0.1249], ["C", 0.5, 0.3333, 0.1249], ["C", 0.6667, 0.6667, 0.1249], ["C", 0.8333, 0.0, 0.1249], ["C", 0.6667, 0.1667, 0.1249], ["C", 0.8333, 0.5, 0.1249], ["C", 0.0, 0.8333, 0.1249], ["C", 0.0, 0.3333, 0.1249], ["Si", 0.1667, 0.6667, 0.1665], ["Si", 0.3333, 0.0, 0.1665], ["Si", 0.1667, 0.1667, 0.1665], ["Si", 0.3333, 0.5, 0.1665], ["Si", 0.5, 0.8333, 0.1665], ["Si", 0.5, 0.3333, 0.1665], ["Si", 0.6667, 0.6667, 0.1665], ["Si", 0.8333, 0.0, 0.1665], ["Si", 0.6667, 0.1667, 0.1665], ["Si", 0.8333, 0.5, 0.1665], ["Si", 0.0, 0.8333, 0.1665], ["Si", 0.0, 0.3333, 0.1665], ["C", 1.0, 0.5, 0.1802], ["C", 0.1667, 0.8333, 0.1802], ["C", 0.0, 0.0, 0.1802], ["C", 0.1667, 0.3333, 0.1802], ["C", 0.3333, 0.6667, 0.1802], ["C", 0.3333, 0.1667, 0.1802], ["C", 0.5, 0.5, 0.1802], ["C", 0.6667, 0.8333, 0.1802], ["C", 0.5, 1.0, 0.1802], ["C", 0.6667, 0.3333, 0.1802], ["C", 0.8333, 0.6667, 0.1802], ["C", 0.8333, 0.1667, 0.1802], ["Si", 1.0, 0.5, 0.2219], ["Si", 0.1667, 0.8333, 0.2219], ["Si", 0.0, 0.0, 0.2219], ["Si", 0.1667, 0.3333, 0.2219], ["Si", 0.3333, 0.6667, 0.2219], ["Si", 0.3333, 0.1667, 0.2219], ["Si", 0.5, 0.5, 0.2219], ["Si", 0.6667, 0.8333, 0.2219], ["Si", 0.5, 1.0, 0.2219], ["Si", 0.6667, 0.3333, 0.2219], ["Si", 0.8333, 0.6667, 0.2219], ["Si", 0.8333, 0.1667, 0.2219], ["C", 0.1667, 0.6667, 0.2358], ["C", 0.3333, 0.0, 0.2358], ["C", 0.1667, 0.1667, 0.2358], ["C", 0.3333, 0.5, 0.2358], ["C", 0.5, 0.8333, 0.2358], ["C", 0.5, 0.3333, 0.2358], ["C", 0.6667, 0.6667, 0.2358], ["C", 0.8333, 0.0, 0.2358], ["C", 0.6667, 0.1667, 0.2358], ["C", 0.8333, 0.5, 0.2358], ["C", 0.0, 0.8333, 0.2358], ["C", 0.0, 0.3333, 0.2358], ["H", 0.1667, 0.6667, 0.2594], ["H", 0.3333, 0.0, 0.2594], ["H", 0.1667, 0.1667, 0.2594], ["H", 0.3333, 0.5, 0.2594], ["H", 0.5, 0.8333, 0.2594], ["H", 0.5, 0.3333, 0.2594], ["H", 0.6667, 0.6667, 0.2594], ["H", 0.8333, 0.0, 0.2594], ["H", 0.6667, 0.1667, 0.2594], ["H", 0.8333, 0.5, 0.2594], ["H", 0.0, 0.8333, 0.2594], ["H", 0.0, 0.3333, 0.2594], ["O", 0.9807, 0.4945, 0.9641], ["Ge", 0.1148, 0.956, 0.7363], ["Ge", 0.6417, 0.96, 0.7707], ["O", 0.1659, 0.3286, 0.9661], ["Hf", 0.491, 0.0156, 0.8343], ["O", 0.6878, 0.1153, 0.8588], ["Ge", 0.6924, 0.0304, 0.8925], ["O", 0.8892, 0.5541, 0.6885], ["O", 0.8166, 0.1851, 0.6402], ["O", 0.3596, 0.2667, 0.8804], ["O", 0.7264, 0.8834, 0.8894], ["O", 0.7533, 0.2549, 0.7028], ["O", 0.003, 0.7262, 0.8628], ["Ge", 0.8497, 0.2175, 0.6777], ["O", 0.7149, 0.5988, 0.7275], ["O", 0.6073, 0.2575, 0.9051], ["O", 0.4994, 0.484, 0.6412], ["O", 0.7953, 0.42, 0.8531], ["Ge", 0.1761, 0.1774, 0.8796], ["O", 0.5343, 0.977, 0.9109], ["O", 0.6059, 0.4876, 0.8738], ["Hf", 0.9101, 0.2281, 0.8501], ["O", 0.2908, 0.0687, 0.7477], ["Ge", 0.4973, 0.6675, 0.9482], ["O", 0.2738, 0.9288, 0.8239], ["O", 0.1686, 0.6639, 0.6785], ["O", 0.8799, 0.8151, 0.6859], ["O", 0.8763, 0.6653, 0.6386], ["O", 0.639, 0.8203, 0.7053], ["Hf", 0.4696, 0.0999, 0.9311], ["O", 0.4201, 0.892, 0.6931], ["O", 0.9983, 0.838, 0.914], ["Ge", 0.9665, 0.5667, 0.8435], ["O", 0.9612, 0.928, 0.7563], ["O", 0.2098, 0.7034, 0.8967], ["O", 0.8859, 0.0364, 0.8422], ["O", 0.1691, 0.8207, 0.64], ["O", 0.7648, 0.1064, 0.749], ["O", 0.1444, 0.0668, 0.704], ["Ge", 0.6636, 0.4924, 0.7596], ["O", 0.3373, 0.1834, 0.6406], ["O", 0.2062, 0.2844, 0.7493], ["Ge", 0.7123, 0.4174, 0.8872], ["O", 0.4873, 0.6569, 0.9112], ["O", 0.0052, 0.5836, 0.8059], ["O", 0.2008, 0.159, 0.8067], ["O", 0.9097, 0.2852, 0.8085], ["O", 0.8501, 0.1768, 0.9637], ["O", 0.0341, 0.325, 0.6859], ["Ge", 0.499, 0.3301, 0.6578], ["O", 0.8726, 0.0614, 0.6837], ["Hf", 0.0998, 0.1617, 0.6716], ["Hf", 0.2299, 0.4942, 0.6741], ["Ge", 0.7585, 0.8713, 0.6767], ["O", 0.4991, 0.5152, 0.9638], ["Hf", 0.0162, 0.2358, 0.9361], ["O", 0.201, 0.477, 0.7928], ["O", 0.4446, 0.4353, 0.8213], ["O", 0.0053, 0.4918, 0.6379], ["O", 0.7018, 0.7248, 0.8433], ["O", 0.8262, 0.6502, 0.9649], ["O", 0.6772, 0.8362, 0.6421], ["O", 0.7705, 0.6253, 0.7854], ["Ge", 0.0048, 0.6332, 0.6583], ["O", 0.483, 0.8368, 0.7516], ["O", 0.3464, 0.669, 0.9641], ["O", 0.5039, 0.2109, 0.8383], ["Ge", 0.1291, 0.9801, 0.9412], ["Ge", 0.4663, 0.7856, 0.7152], ["O", 0.4849, 0.8441, 0.853], ["Hf", 0.3412, 0.2585, 0.7256], ["Ge", 0.8311, 0.5017, 0.9502], ["Ge", 0.327, 0.8213, 0.6599], ["O", 0.265, 0.9766, 0.9117], ["O", 0.3145, 0.1353, 0.9605], ["Ge", 0.1593, 0.997, 0.8226], ["O", 0.2797, 0.3389, 0.688], ["O", 0.6468, 0.3296, 0.6397], ["Ge", 0.8789, 0.6845, 0.7096], ["O", 0.0053, 0.0099, 0.9636], ["O", 0.6515, 0.8197, 0.9638], ["O", 0.1126, 0.1254, 0.9159], ["O", 0.5054, 0.3082, 0.6946], ["O", 0.0521, 0.7754, 0.7259], ["O", 0.11, 0.2735, 0.8623], ["O", 0.5805, 0.0309, 0.7969], ["Hf", 0.2911, 0.3555, 0.7891], ["O", 0.6772, 0.3348, 0.7569], ["O", 0.5039, 0.0195, 0.9661], ["Hf", 0.8726, 0.8709, 0.8615], ["Ge", 0.85, 0.8167, 0.7852], ["O", 0.0176, 0.0171, 0.6391], ["Ge", 0.1219, 0.8011, 0.8959], ["Hf", 0.5323, 0.7012, 0.8681], ["O", 0.8505, 0.525, 0.9121], ["Ge", 0.0252, 0.4415, 0.7893], ["O", 0.8673, 0.1768, 0.8999], ["O", 0.3287, 0.5463, 0.8637], ["O", 0.1234, 0.4202, 0.9147], ["O", 0.3394, 0.668, 0.6403], ["O", 0.1506, 0.8477, 0.9632], ["O", 0.9717, 0.8628, 0.8152], ["Ge", 0.1916, 0.5334, 0.8853], ["O", 0.967, 0.4175, 0.7519], ["O", 0.1167, 0.0068, 0.8612], ["O", 0.1695, 0.3348, 0.6386], ["O", 0.4742, 0.41, 0.7594], ["Ge", 0.4757, 0.3488, 0.8498], ["O", 0.7104, 0.8555, 0.7854], ["O", 0.6744, 0.3417, 0.9634], ["Ge", 0.7933, 0.2798, 0.7418], ["O", 0.0493, 0.4738, 0.8585], ["O", 0.4663, 0.9703, 0.6395], ["O", 0.3548, 0.6049, 0.7069]]}, "definitions": "The barrier for holes is the channel's valence edge less the insulator's, and that for electrons is the insulator's conduction edge less the channel's. By our own rule, the glass's valence edge passes over one filled level for every 20 anions, which in oxides usually puts it 0.2 to 0.7 eV under the highest, and with nitrogen can put it further. Its conduction edge passes over up to as many empty levels that are spread over fewer than ten atoms.", "run_times": ["r²SCAN and HSE06 on the channel's crystal (8 atoms): 8 s on 16 vCPUs (Intel Xeon).", "melt, quench and vibrations of the glass with PET-MAD, 6 runs (111 atoms): 2,242 to 2,909 s each on 4 vCPUs (AMD EPYC).", "r²SCAN relaxation of the glass in the DFT code, 6 runs (111 atoms): 162 to 898 s each on 16 vCPUs (AMD EPYC).", "levels of the glass in the DFT code, once with HSE06 and twice with dielectric-dependent PBE0, 6 runs (111 atoms): 508 to 974 s each on 16 vCPUs (AMD EPYC).", "melt and quench of the insulator on the channel with PET-MAD, 10 runs (282 atoms): 1,278 to 1,921 s each on 16 vCPUs (AMD EPYC).", "r²SCAN relaxation of the stack in the DFT code, 10 runs (378 atoms): 232 to 785 s each on 16 vCPUs (Intel Xeon)."]}